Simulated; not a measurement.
{"formula": "Bi2O2Se", "space_group": "I4/mmm", "property": "vacancy", "of": {"defect": "Se vacancy", "charge": 0}, "method": {"name": "r²SCAN supercell, relaxed in a fixed cell", "program": "dft", "known_error": "In 25 pure metals the vacancy's energy was 0.3 eV from the measured one on average and up to 1.1 eV off, and five vacancies other than O's in compounds with a gap were 0.2 to 1.1 eV too low; no alloy or metallic compound was checked, and of magnetic compounds only two oxides, whose O vacancies were 0.3 and 0.9 eV too high."}, "notes": ["It is in a supercell of 60 atoms that repeats every 11.0 Å.", "In the compound the chemical potential of Se is at most its element's, and wherever it is lower, the vacancy costs less by as much.", "This functional tends to spread electrons that may really be localised, with a distortion and a deep level, and no starting structure was made to localise one.", "Only the neutral defect was calculated, though in a crystal with a gap a charged one may cost less.", "The values leave out spin–orbit coupling.", "The remaining notes are on the crystal's structure and ground state.", "Without spin–orbit coupling, the gap in r²SCAN of a compound of Pb, Bi or Po can be far wider than the real one, as it is in PbTe and Bi₂Te₃.", "With spin–orbit coupling a gap in r²SCAN is usually too narrow, so it needn't be nearer the real one than the gap without."], "caution": "Some of these results are doubtful; see the notes after them.", "structure": {"cell": {"a": 3.893, "c": 12.287}, "sites": [["Bi", "4e", 0, 0, 0.3524], ["O", "4d", 0, 0.5, 0.25], ["Se", "2a", 0, 0, 0]], "relaxed_in": "r²SCAN", "starting_structure": "a calculated one from the Materials Project"}, "values": {"formation_energy_with_its_atom_put_in_its_element_eV": 1.82, "the_same_with_no_atom_moved_eV": 2.27, "element_as": "trigonal Se (space group P3_121)", "change_of_net_moment_muB": 0.0}, "ground_state": {"method": "r²SCAN", "program": "dft", "energy_above_hull_meV_per_atom": 0, "magnetic_order": "none"}, "notes_on_the_results": {"notes": ["Relaxing moves the nearest atoms: 8 Bi by 0.07 Å outwards on average; 8 O by 0.01 Å inwards on average; 4 Se by 0.03 Å inwards on average.", "The crystal's gap in r²SCAN is 0.84 eV, and the vacancy leaves 2.0 electrons in the conduction band or near it. Electrons or holes crowd the band of so small a cell, and an estimate of that, 1.11 eV, has been taken off the energy. Even so, the vacancy's energy can lie 0.5 eV from a lone one's.", "A learned potential (PET-OMat) gave DFT its first guess, and found no other low minimum by pushing the atoms around this vacancy."]}, "run_times": {"this_property": ["The learned potential PET-OMat, relaxations of a supercell with a vacancy (59 atoms, 1 defect position): 41 s on 16 vCPUs (AMD EPYC).", "r²SCAN relaxation in a fixed cell, 2 runs (2×2×2 k-mesh): 60 s (59 atoms, 5 steps) and 64 s (60 atoms, 4 steps) on 16 vCPUs (AMD EPYC).", "r²SCAN single point, 3 runs (59 atoms): from 29 s (45 k-points) to 86 s (2×2×2 k-mesh, spin-polarised) on 16 vCPUs (AMD EPYC), summing to 2.6 min.", "r²SCAN single point, 3 runs: from 2 s (5 atoms, 96 k-points) to 63 s (59 atoms, 2×2×2 k-mesh) on 4 vCPUs (AMD EPYC), summing to 72 s.", "Together these used 91 vCPU-minutes.", "Its runs, timed or not, include those on the perfect crystal, but not any shared ones behind its element's energy."]}}